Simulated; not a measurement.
{"formula": "Rb3CeBi2Te6", "space_group": "C2/m", "property": "a calculation that gave no result", "of": {"calculation": "the spins' linear response", "settings": {"transition": "Néel", "functional": "r2SCAN"}}, "method": {"name": "the spins' linear response, for the crystal as relaxed in r²SCAN+rVV10", "program": "dft"}, "notes": ["The remaining notes are on the crystal's structure and ground state.", "r²SCAN leaves the 4f electron of trivalent Ce at the Fermi level, which can make an insulator a metal. A partly filled 4f shell has several states in r²SCAN, and a calculation can end in one that is up to 0.1 eV per atom above the lowest.", "The ground state's band edges weren't searched for again with spin–orbit coupling, so its gap with that may be too wide. The ground state's two gaps alone don't show whether spin–orbit coupling has inverted the bands.", "With spin–orbit coupling a gap in r²SCAN+rVV10 is usually too narrow, unless the bands are inverted, so it needn't be nearer the real one than the gap without.", "r²SCAN+rVV10 can choose the wrong magnetic order, or give one to a crystal that really has none."], "caution": "The crystal's structure or ground state is in some doubt; see the notes after the results.", "structure": {"cell": {"a": 7.978, "b": 13.819, "c": 8.86, "beta": 107.48}, "sites": [["Rb", "2a", 0, 0, 0], ["Rb", "4g", 0, 0.3345, 0], ["Ce", "2d", 0, 0.5, 0.5], ["Bi", "4h", 0, 0.1668, 0.5], ["Te", "4i", 0.23, 0, 0.7058], ["Te", "8j", 0.2382, 0.3307, 0.7063]], "relaxed_in": "r²SCAN+rVV10", "starting_structure": "a calculated one from the Alexandria database"}, "ground_state": {"method": "r²SCAN+rVV10", "program": "dft", "energy_above_hull_meV_per_atom": 6, "magnetic_order": "antiferromagnetic", "kind_of_order_is_decided_in_this_method": false}, "notes_on_the_results": {"notes": ["The calculation in r²SCAN gave no ordering temperature. The order doesn't hold on the finer mesh, since some of its spins turn over, so there are no values.", "The remaining notes are on the crystal's structure and ground state.", "The magnetic order is undecided, since the states that were compared may fill their orbitals differently.", "Beside the open 4f shell of trivalent Ce, the gap in r²SCAN+rVV10 usually opens at the 4f levels, and one of this size was typically a third of HSE06's in our tests."]}, "run_times": {"this_calculation": ["r²SCAN single point (24 atoms, 18 k-points, spin-polarised, light settings): 32 s on 16 vCPUs (Intel Xeon).", "r²SCAN single point with exchange couplings (24 atoms, 24 k-points, spin-polarised): 6.7 min on 32 vCPUs (AMD EPYC).", "Together these used 3.7 vCPU-hours."]}}